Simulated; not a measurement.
{"formula": "YAgSe2", "space_group": "P2_12_12_1", "property": "lattice thermal conductivity", "of": {"temperature_K": 300}, "method": {"name": "the phonons' Boltzmann equation with three-phonon, four-phonon and isotope scattering, and wave-like tunnelling between branches, on forces from r²SCAN", "program": "The DFT code, phono3py 4.13 and FourPhonon 1.3, with our own scripts for the force constants", "known_error": "In our test of r²SCAN near 300 K on 7 crystals with such strongly damped phonons, it was typically a factor of 1.4 from the measured value, and mostly too low."}, "notes": ["The crystal is taken as perfectly ordered, and any mixing of its elements on one kind of site, as in a solid solution, would usually lower the conductivity, and greatly if their masses differ widely.", "The conductivity is a mean over directions, for the perfect lattice as it is at 0 K, whether or not that survives to this temperature.", "The force constants were fitted to the forces in 86 randomly displaced supercells, with Born charges found by perturbation theory with r²SCAN.", "The strongest bonds set the cubic forces' share, which says little of a loosely held atom.", "The carriers' medians are weighted by the heat that each mode carries, and that of the free path needn't be the product of the other two. These medians follow whichever modes still carry the heat, so more scattering can raise them.", "Branches are counted from the lowest at each wavevector.", "The phonons' mesh has 585 wavevectors, and a listed mode's share of the heat is that of all its equivalent wavevectors together. The modes nearest Γ also stand for the longer waves that the mesh misses, so their shares, and those of the lowest frequencies, depend on the mesh. The four-phonon rates are sampled at random, so the lifetime and share of a mode that is scattered mostly that way can be far off.", "Tunnelling between branches is in the conductivity, and is left out of the shares of the heat and of the medians.", "An element's sites are numbered in the order in which the structure lists them.", "Wavevectors q are in the reciprocal axes of the conventional cell.", "The remaining notes are on the crystal's structure and ground state.", "A real form can lie above another if it is made at high pressure or temperature. DFT can also misrank two forms, as r²SCAN puts rutile above anatase, and hcp Co above bcc.", "r²SCAN puts Cu's and Ag's filled d levels too high, so such a compound's gap is typically 0.6 to 1.1 eV too narrow, and can close."], "caution": "Some of these results are doubtful; see the notes after them.", "values": {"conductivity_W_per_m_K": 0.88, "conductivity_by_axis_W_per_m_K": {"a": 0.92, "b": 0.79, "c": 0.94}, "isotopically_pure_conductivity_W_per_m_K": 0.88, "conductivity_in_100_nm_grains_W_per_m_K": 0.71, "conductivity_by_axis_within_one_100_nm_grain_W_per_m_K": {"a": 0.7, "b": 0.64, "c": 0.78}, "frequency_below_which_heat_is_carried_in_100_nm_grains_cm-1": {"50%": 30, "90%": 153}, "percent_of_heat_by_the_lowest_three_branches_in_100_nm_grains": 50, "lattice_thermal_diffusivity_mm2_per_s": 0.55, "isochoric_heat_capacity_MJ_per_m3_K": 1.61, "heat_carriers": {"median_free_path_nm": 23, "median_speed_km_per_s": 1.8, "median_lifetime_ps": 14, "percent_of_heat_capacity_that_carries_half_the_heat": 0.29}, "frequency_below_which_heat_is_carried_cm-1": {"50%": 22, "90%": 122}, "percent_of_heat_by_frequency_cm-1": {"0 to 20": 39, "20 to 40": 32, "40 to 60": 8, "60 to 80": 5, "80 to 100": 3, "100 to 120": 3, "120 to 140": 2, "140 to 160": 2, "160 to 180": 2, "over 180": 5}, "percent_of_heat_by_branch": {"1": 28, "2": 21, "3": 14, "4": 6, "5": 3, "6": 2, "7 to 48": 25}, "modes_that_carry_the_most_heat": [{"branch": 3, "at": "q = (1/13, 0, 0)", "equivalent_wavevectors": 2, "frequency_cm-1": 21, "speed_km_per_s": 3.3, "lifetime_ps": 34, "percent_of_heat": 4.6}, {"branch": 3, "at": "q = (0, 0, 1/5)", "equivalent_wavevectors": 2, "frequency_cm-1": 19, "speed_km_per_s": 3.9, "lifetime_ps": 26, "percent_of_heat": 3.6}, {"branch": 1, "at": "q = (1/13, 0, 0)", "equivalent_wavevectors": 2, "frequency_cm-1": 11, "speed_km_per_s": 1.9, "lifetime_ps": 77, "percent_of_heat": 3.4}, {"branch": 2, "at": "q = (1/13, 0, 0)", "equivalent_wavevectors": 2, "frequency_cm-1": 13, "speed_km_per_s": 2.1, "lifetime_ps": 61, "percent_of_heat": 3.3}, {"branch": 1, "at": "q = (1/13, 0, 1/5)", "equivalent_wavevectors": 4, "frequency_cm-1": 14, "speed_km_per_s": 1.8, "lifetime_ps": 50, "percent_of_heat": 3.1}, {"branch": 1, "at": "q = (0, 1/9, 0)", "equivalent_wavevectors": 2, "frequency_cm-1": 11, "speed_km_per_s": 1.9, "lifetime_ps": 80, "percent_of_heat": 3.1}, {"branch": 3, "at": "q = (0, 1/9, 0)", "equivalent_wavevectors": 2, "frequency_cm-1": 20, "speed_km_per_s": 3.5, "lifetime_ps": 22, "percent_of_heat": 3.0}, {"branch": 1, "at": "q = (0, 0, 1/5)", "equivalent_wavevectors": 2, "frequency_cm-1": 10, "speed_km_per_s": 2.0, "lifetime_ps": 75, "percent_of_heat": 2.9}], "heat_capacity_weighted_anharmonic_linewidth_percent_of_frequency": 5.9, "cubic_forces_at_classical_thermal_displacements_percent_of_harmonic": 23, "four_phonon_percent_of_heat_carrying_phonons_scattering": 16, "tunnelling_percent_of_conductivity": 32}, "structure": {"cell": {"a": 4.243, "b": 6.821, "c": 13.787}, "sites": [["Ag", "4a", 0.005, 0.2051, 0.3743], ["Y", "4a", 0.2302, 0.7055, 0.3725], ["Se", "4a", 0.2305, 0.5905, 0.7262], ["Se", "4a", 0.2349, 0.991, 0.5258]], "relaxed_in": "r²SCAN", "starting_structure": "a calculated one from the Materials Project"}, "ground_state": {"method": "r²SCAN", "program": "dft", "energy_above_hull_meV_per_atom": 10, "magnetic_order": "none"}, "notes_on_the_results": {"notes": ["The conductivity would be 14% higher without four-phonon scattering, and unchanged in the relaxation-time approximation.", "Our own correction for the longest sound waves, which phono3py's mesh samples poorly, gives 13% of the conductivity.", "The grains' walls are taken to scatter every phonon. The conductivity in grains includes 0.28 W/(m K) of tunnelling, which was calculated again with the walls' scattering added to the modes' widths. The values by axis within one grain include tunnelling.", "Tunnelling isn't calculated again for the mean values without four-phonon scattering and with one isotope of each element, but is held at 0.28 W/(m K).", "By the fitted force constants, the lowest optical mode at Γ is 27 cm⁻¹, with 81% of its kinetic energy on Ag and 16% on Se (15% on Se1); and the lowest mode of the waves that double the cell, at q = (0, 0, 1/2), is 23 cm⁻¹, with 54% of its kinetic energy on Ag, 31% on Se (19% on Se1 and 12% on Se2) and 15% on Y. Under 40 cm⁻¹ the fit can be off by tens of cm⁻¹, and can hide a weak instability. A mode can be low because its atoms are heavy, so these shares needn't show which atom is held most loosely.", "At 300 K its phonons are strongly damped. Heat then also shifts their frequencies, which is left out, and can change the value by a third or more.", "A separate calculation of its harmonic spectrum, by frozen waves, found no imaginary mode at its own wavevectors.", "The remaining notes are on the crystal's structure and ground state.", "The crystal lies 10 meV per atom above another structure of this formula, one built by analogy with a form of YAgTe₂, in space group P-42_1m."]}, "run_times": {"this_property": ["Drawing of randomly displaced supercells: 2 s on 4 vCPUs (AMD EPYC).", "r²SCAN single point, 90 runs: from 13 s (80 atoms, 2 k-points) to 60 s (80 atoms, 16 k-points) on 16 vCPUs (AMD EPYC), summing to 43 min.", "r²SCAN DFPT permittivity and Born charges with their ground state (16 atoms, 48 k-points, further k-points of its own for the field's response): 81 s on 16 vCPUs (AMD EPYC).", "phono3py and FourPhonon, phonon Boltzmann transport with three-phonon scattering and randomly sampled four-phonon processes, after a fit of force constants to given forces (16 atoms, 585 three-phonon q-points): 5.2 min on 16 vCPUs (AMD EPYC).", "Together these used 13 vCPU-hours."]}}